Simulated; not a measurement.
{"formula": "(NF4)(BF4)", "space_group": "Pbcm", "property": "relaxed structure and formation energy", "method": {"name": "r²SCAN+rVV10", "program": "dft", "known_error": "On crystals of molecules or chains in our tests, it missed measured formation enthalpies by 0.07 eV per atom and volumes by 3% on average; but in 131 F-rich crystals, r²SCAN+rVV10, mostly without a U, made every volume smaller than the measured one, by 6% on average. Its competing phases and elements may have used any of our builds. Put on one zero, their energies agreed within 0.13 meV per atom in nine of ten, but about one magnetic run in fifty ended in another state."}, "notes": ["A learned potential took the relaxation's first steps, and DFT finished it. No distortion of lower symmetry was looked for, except any that an order of spins or orbitals brings, so the crystal may be unstable against one.", "The hull is built from a list of measured and predicted phases of these elements, in the same method. Most of those were relaxed by a learned potential and then loosely by DFT, which in a few left the potential's cell as it was.", "The cohesive energy is relative to free atoms, and not to free molecules.", "A label such as F1 counts that element's sites, in the structure's order.", "In a crystal of molecules, the gap in r²SCAN+rVV10 was typically 35 to 45% narrower than by G₀W₀ in our tests."], "structure": {"cell": {"a": 4.956, "b": 9.836, "c": 9.531}, "sites": [["B", "4d", 0.0982, 0.0126, 0.25], ["N", "4c", 0.4727, 0.25, 0], ["F", "4d", 0.1841, 0.5052, 0.25], ["F", "4d", 0.1738, 0.1507, 0.25], ["F", "8e", 0.1997, 0.5507, 0.6296], ["F", "8e", 0.3193, 0.1588, 0.5612], ["F", "8e", 0.3738, 0.6896, 0.0939]], "relaxed_in": "r²SCAN+rVV10", "before_relaxation": {"source": "a calculated one from the Materials Project", "space_group": "Pbcm", "cell": {"a": 5.052, "b": 9.815, "c": 9.55}, "sites": [["B", "4d", 0.1002, 0.0114, 0.25], ["N", "4c", 0.4739, 0.25, 0], ["F", "4d", 0.1783, 0.5071, 0.25], ["F", "4d", 0.1808, 0.1491, 0.25], ["F", "8e", 0.1975, 0.5535, 0.6295], ["F", "8e", 0.3219, 0.158, 0.5625], ["F", "8e", 0.3743, 0.688, 0.0941]]}}, "values": {"formation_energy_eV_per_atom": -1.604, "energy_above_hull_meV_per_atom": 0, "cohesive_energy_eV_per_atom": 3.42, "band_gap_eV": 4.92, "gap_is_direct": false, "least_direct_gap_eV": 4.95, "density_g_per_cm3": 2.53, "volume_Å3_per_atom": 11.61, "magnetic_order": "none", "dimensions_of_bonding": 0, "is_polar": false, "nearest_neighbours_Å": {"N–F": 1.31, "B–F": 1.4}, "neighbours": {"B": "4 F (3 at 1.40 and 1 at 1.41 Å)", "N": "4 F (2 at 1.31 and 2 at 1.32 Å)", "F1, F2 and F3": "1 B at 1.40 to 1.41 Å", "F4 and F5": "1 N at 1.31 to 1.32 Å"}, "lowest_mixture_of_other_formulas": [{"formula": "BF3", "space_group": "P2_1/c", "share_of_atoms": 0.4, "formation_energy_eV_per_atom": -3.015, "structure_is_from": "the Materials Project"}, {"formula": "NF3", "space_group": "Pnma", "share_of_atoms": 0.4, "formation_energy_eV_per_atom": -0.573, "structure_is_from": "Alexandria"}, {"formula": "F2", "space_group": "Cmce", "share_of_atoms": 0.2, "formation_energy_eV_per_atom": -0.092, "structure_is_from": "the Materials Project"}], "energy_above_that_mixture_meV_per_atom": -151}, "notes_on_the_results": {"notes": ["The strongest bonds, judged by their lengths, form separate BF₄ and NF₄ groups, and the shortest contact between those is F–F at 2.51 Å.", "The formation energy is relative to α-rhombohedral B, N₂ molecules and F₂ molecules.", "Another structure of this formula, one from the Materials Project in space group P-42_1m, is level with the crystal, and has nearly the same volume.", "The relaxed crystal is itself among the listed phases, one from the Materials Project, and the Materials Project or the COD lists a sample in its space group.", "No moments survive from a start with parallel spins.", "The band gap is indirect, from the zone-boundary point k = (0.5, 0, 0) to Γ. The least direct gap lies at Γ. Here k is in the reciprocal axes of the conventional cell."]}, "run_times": {"relaxation_and_ground_state": ["The learned potential PET-MAD, first guess at the structure, which DFT may not use (40 atoms): 12 s on 4 vCPUs (Intel Xeon).", "r²SCAN+rVV10 single point (40 atoms, 24 k-points, spin-polarised): 25 s on 4 vCPUs (Intel Xeon).", "r²SCAN+rVV10 relaxation (40 atoms, 24 k-points, 8 steps): 49 s on 4 vCPUs (Intel Xeon 6975P-C).", "r²SCAN+rVV10 relaxation (40 atoms, 90 k-points, 2 steps): 10 s on 16 vCPUs (AMD EPYC).", "r²SCAN+rVV10 single point with band energies, 2 runs (40 atoms, 24 k-points): 24 s (bands at 8 k-points) and 62 s (bands at 59 k-points) on 4 vCPUs (Intel Xeon).", "Together these used 14 vCPU-minutes."]}}